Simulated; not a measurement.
{"formula": "BaTi(AsO4)2", "space_group": "P-3", "property": "relaxed structure and formation energy", "method": {"name": "r²SCAN", "program": "dft", "known_error": "On oxides and halides in our tests, it missed measured formation enthalpies by 0.07 eV per atom and volumes by 1% on average. Its competing phases and elements may have used any of our builds. Put on one zero, their energies agreed within 0.13 meV per atom in nine of ten, but about one magnetic run in fifty ended in another state."}, "notes": ["A learned potential took the relaxation's first steps, and DFT finished it. No distortion of lower symmetry was looked for, except any that an order of spins or orbitals brings, so the crystal may be unstable against one.", "The hull is built from a list of measured and predicted phases of these elements, in the same method. Most of those were relaxed by a learned potential and then loosely by DFT, which in a few left the potential's cell as it was.", "In our tests the cohesive energies of 22 transition metals missed by 0.4 eV per atom on average, and a compound carries its elements' errors in proportion.", "A label such as O1 counts that element's sites, in the structure's order.", "The formation energy is relative to bcc Ba, ω-Ti (lower in r²SCAN than its usual form), black As (not its usual form) and O₂ molecules.", "In a wide-gap oxide of Ti, V, Nb, Ta, Mo or W, the gap in r²SCAN is typically 0 to 15% below the measured edge of absorption, by our tests."], "values": {"formation_energy_eV_per_atom": -2.273, "energy_above_hull_meV_per_atom": 14, "cohesive_energy_eV_per_atom": 5.21, "band_gap_eV": 3.3, "gap_is_direct": false, "least_direct_gap_eV": 3.46, "density_g_per_cm3": 4.45, "volume_Å3_per_atom": 14.39, "magnetic_order": "none", "dimensions_of_bonding": 3, "is_polar": false, "nearest_neighbours_Å": {"As–O": 1.66, "Ti–O": 1.94, "Ba–O": 2.98}, "neighbours": {"Ba": "12 O (6 at 2.98 and 6 at 3.07 Å) [distorted BaO₁₂ cuboctahedron]", "Ti": "6 O at 1.94 Å [TiO₆ octahedron]", "As": "4 O (1 at 1.66 and 3 at 1.69 Å) [AsO₄ tetrahedron]", "O1": "1 As at 1.66 Å and 3 Ba at 2.98 Å", "O2": "1 As at 1.69 Å, 1 Ti at 1.94 Å (As–O–Ti 139°) and 1 Ba at 3.07 Å"}, "shortest_distances_of_other_pairs_Å": {"Ba–Ti": 3.83}, "lowest_mixture_of_other_formulas": [{"formula": "BaAs2O6", "space_group": "P6_3/mcm", "share_of_atoms": 0.75, "formation_energy_eV_per_atom": -1.915, "structure_is_by_analogy": true}, {"formula": "TiO2", "space_group": "I4_1/amd", "share_of_atoms": 0.25, "formation_energy_eV_per_atom": -3.326, "structure_is_from": "the Materials Project"}], "energy_above_that_mixture_meV_per_atom": -5}, "structure": {"cell": {"a": 5.104, "c": 7.653}, "sites": [["Ba", "1a", 0, 0, 0], ["Ti", "1b", 0, 0, 0.5], ["As", "2d", "1/3", "2/3", 0.2773], ["O", "2d", "1/3", "2/3", 0.0606], ["O", "6g", 0.0527, 0.3257, 0.3464]], "relaxed_in": "r²SCAN", "before_relaxation": {"source": "a calculated one from the Alexandria database", "space_group": "P-3", "cell": {"a": 5.205, "c": 7.786}, "sites": [["Ba", "1a", 0, 0, 0], ["Ti", "1b", 0, 0, 0.5], ["As", "2d", "1/3", "2/3", 0.2791], ["O", "2d", "1/3", "2/3", 0.0619], ["O", "6g", 0.056, 0.323, 0.3468]]}}, "notes_on_the_results": {"notes": ["Through its 12 O, Ba shares faces with 2 Ti, and edges with 6 Ba and 6 As. Through its 6 O, Ti shares faces with 2 Ba, and corners with 6 As. Through its 4 O, As shares edges with 3 Ba, and corners with 3 Ti.", "The crystal lies 14 meV per atom above another structure of this formula, one from the Materials Project in space group C2/m. That structure has a formation energy of −2.287 eV per atom and 14.9 Å³ per atom, and is listed with 12 atoms in its primitive cell. On its own mesh of k-points, that structure's gap is 3.0 eV in r²SCAN.", "The TiO₂ in the mixture lies 14 meV per atom below its usual form, which is in space group P4_2/mnm (COD 9001681).", "No moments survive from a start with parallel spins.", "The band gap is indirect, from a point near k = (0.33, 0.33, 0.12) to M. The least direct gap lies at a point near k = (0.41, 0.13, 0.1). Here k is in the reciprocal axes of the conventional cell."]}, "run_times": {"relaxation_and_ground_state": ["The learned potential PET-MAD, first guess at the structure, which DFT may not use (12 atoms): 11 s on 4 vCPUs (AMD EPYC).", "r²SCAN single point, 2 runs (12 atoms): 5 s (75 k-points, spin-polarised) and 20 s (288 k-points) on 4 vCPUs.", "r²SCAN relaxation (12 atoms, 75 k-points, 5 steps): 12 s on 4 vCPUs (Intel Xeon).", "r²SCAN single point with band energies, 3 runs (12 atoms, 75 k-points): from 14 s (bands at 42 k-points) to 19 s (bands at 68 k-points) on 4 vCPUs (Intel Xeon), summing to 50 s.", "Together these used 6.5 vCPU-minutes."]}}